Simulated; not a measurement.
{"formula": "AuBe12", "space_group": "I4/mmm", "property": "optical response and colour of a metal", "method": {"name": "r²SCAN", "program": "dft", "known_error": "In our tests on 21 metals, its reflectance near 633 nm missed the measured one by 4 percentage points in the median, but by 19 to 28 in copper, TiN and AuAl₂, and in an earlier test by 38 in VN."}, "notes": ["The spectrum is that of independent particles, without local fields or spin–orbit coupling. The free electrons' damping isn't calculated, but taken as 0.1 eV. The transitions between bands are smeared by 0.1 eV, and their lifetimes, which would smooth peaks and dips, are left out.", "A reflectance is a flat surface's at normal incidence, and the colour is that of its mirror reflection in daylight. They and ε are means over polarisations. The film is free-standing and has that mean ε, and the sunlight is AM1.5G. The sphere is far smaller than the wavelength, and a value for a range is a mean over photon energy. The dip is the lowest clear local minimum from 390 to 750 nm, and its place is only rough.", "The lowest plasmon is taken as the first energy at which ε₁ rises through zero with an ε₂ under 2, or under 5 if that zero is sharp. The strongest peak of energy loss can lie far higher. Over 8 eV ε₁ often grazes zero, so the plasmon can be many eV wide, and another zero could have counted. Its energy hasn't been tested against measurement."], "structure": {"cell": {"a": 7.322, "c": 4.26}, "sites": [["Au", "2a", 0, 0, 0], ["Be", "8f", 0.25, 0.25, 0.25], ["Be", "8i", 0.352, 0, 0], ["Be", "8j", 0.2661, 0.5, 0]], "relaxed_in": "r²SCAN", "starting_structure": "a calculated one from the Materials Project"}, "values": {"unscreened_plasma_energy_of_free_electrons_eV": 4.76, "least_unscreened_plasma_energy_over_polarisations_eV": 4.48, "polarisation_of_plasmon_and_onset": "along c", "lowest_plasmon_eV": 19.17, "interband_onset_eV": null, "reflectance_percent": {"450 nm": 48, "550 nm": 43, "633 nm": 45, "650 nm": 46}, "permittivity_at_633_nm": {"ε1": 4.0, "ε2": 15}, "dip_in_reflectance": {"wavelength_nm": 570, "reflectance_percent": 43}, "interband_ε2": {"0.5 eV": 55, "0.75 eV": 31, "1 eV": 25, "1.25 eV": 20, "1.5 eV": 18, "2 eV": 15, "3 eV": 24, "5 eV": 11}, "colour_CIELAB": {"L*": 72, "a*": 3, "b*": -5, "C*": 6}, "sunlight_absorbed_by_an_opaque_piece_percent": 45, "daylight_through_a_10_nm_film_percent": 29, "width_of_hyperbolic_range_eV": 0.0, "absorption_of_a_small_sphere_in_water_um2_per_um3": {"400 to 700 nm": 10, "700 to 1350 nm": 6.8}, "mean_interband_ε2_from_800_to_2500_nm": 27}, "ground_state": {"method": "r²SCAN", "program": "dft", "energy_above_hull_meV_per_atom": 128, "magnetic_order": "none"}, "notes_on_the_results": {"notes": ["The free electrons' plasma energy is 4.76 eV (4.5 across c and 5.3 along c). The plasmon is given for light polarised along c, where the crystal conducts best. That polarisation's ε₁ first rises through zero at 1.50 eV, but with an ε₂ of 17 that is too damped to count as a plasmon. The lowest zero that is sharp, or has little loss, is the plasmon at 19.17 eV.", "Up to 8 eV, the mean ε₂ of the transitions between bands has a local peak of 25 at 3.1 eV. For light polarised along c, the ε₂ of the transitions between bands is already over 1 at 0.3 eV, the lowest energy that is looked at, so no onset is given. A clear window, in which it stays under 1 just above the plasmon, is looked for only where the plasmon lies under 5 eV.", "At 633 nm, depending on the polarisation, it reflects 43% across c and 50% along c, a contrast of 7 points.", "Between 0.5 and 5 eV, a small sphere of it in water absorbs with its most prominent peak at 2.00 eV, where its cross-section for each volume is 11 μm² per μm³ and ε is 3.8 + 12i for the polarisation that absorbs most. By 5 eV that cross-section has risen further, to 46. The sphere's plasmon needs ε₁ near −3.5 and a small ε₂.", "From 3.10 eV to 3.52 eV, ε₁ is negative for one polarisation and positive for another. But to count as hyperbolic it has to be larger in size than ε₂ in both, and no such range is 0.05 eV wide. Within that stretch it comes nearest at 3.26 eV, where ε is 3.4 + 24i across c and −3.2 + 23i along c."]}, "run_times": {"this_property": ["r²SCAN single point with independent-particle optics (13 atoms, 500 k-points, 41 empty bands): 5.0 min on 4 vCPUs (AMD EPYC)."]}}